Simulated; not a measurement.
{"fragment": "Al(N(CH3)2)3", "formula": "AlC6H18N3", "covered_by": "N(CH3)2*, 7 in the cell, or 3.4 a nm²", "face": "Al₃Sc(111)", "about": "Part of a network of reactions for the thermal atomic layer deposition of Al3Sc on itself. The slab was cut from the crystal at rev-vdW-DF2's lattice (a = 4.094 Å), and is 7.3 Å thick, with its lowest 50% of atoms held and Al and Sc outermost. In rev-vdW-DF2 it had the lowest surface energy of 9 endings of 5 low-index faces that aren't polar, each in its smallest cell, at chemical potentials midway between those of the film's equilibria with its two neighbouring solids. In rev-vdW-DF2's tests of this slab with Cl, CO and an adatom, a finer k-mesh than the energies' moved an energy of adsorption by up to 0.03 eV (2.3%), a wider cell (where the site was the same) by 0.04 eV (2.8%), and more held layers by 0.11 eV (7.6%), where the percentages are of those energies' mean size.", "method": "Plane-wave PAW DFT in our DFT code. rev-vdW-DF2 made the structures and vibrations, from starts that learned potentials proposed, and r²SCAN+rVV10, optB88-vdW and RPBE are single points on those structures. optB88-vdW is close kin to rev-vdW-DF2, so their agreement shows little. RPBE has no dispersion, so it binds large fragments too weakly, to the slab and to each other. A star marks what is adsorbed. Energies are electronic, with no zero-point energy unless they say so. PET-MAD ran with D3 dispersion. The slab is Al84Sc28, with its lowest 56 atoms held, in a cell of 2.03 nm² by 27.5 Å, with a dipole correction. Its k-mesh is 2×2 shifted for structures and 2×2 shifted for energies, which are extrapolated from a Gaussian smearing of 0.2 eV. Each energy had a search for lower electronic states. rev-vdW-DF2's also tested for a magnet, and the other methods have spin only where it found one. In a bond or a structure the slab's atoms are marked (s) and the layer's (l), and z is from the slab's highest atom under the layer alone. Atoms count as bonded within 1.22 times the sum of their covalent radii plus 0.1 Å, and hollows of different stacking aren't told apart. Wavenumbers are with the slab held still, so by the reduced mass the stretch of a bond to one of its atoms is too low, by up to about half where that atom is much the lighter. The layer is held still too, so the stretch of a heavy atom's bond to one of its light atoms can be several times too low. The layer's copies are spectators, and whatever the equation names is added to them. Every structure has that same count, which stay whole on the slab but are arranged anew, and its energy is taken against the layer alone, as its own search arranged it, which needn't be the lowest way. What is added can squeeze the spectators into the rest of a small cell, which can cost more than on a wide face at this coverage. Only a metal atom that is added, bare or in a complex, may bond to spectators, and not if one of its ligands is their like. Any other bond to one counts as another species, and so as another step. Whether such a layer would form, or last at a process's temperature, isn't tested here.", "the_layer_alone_in_rev-vdW-DF2": {"copies_by_their_bonds": {"N to 1 Al and 1 Sc": 7}}, "known_errors": ["Against 9 binding energies of H, O and small molecules on Ru, Rh and Ir, derived from measurements, the mean absolute error was 0.33 eV (29% of the mean size) in rev-vdW-DF2, 0.49 (43%) in r²SCAN+rVV10, 0.33 (29%) in optB88-vdW and 0.29 (25%) in RPBE. In rev-vdW-DF2, all of them were too strong. RPBE's error is mostly that of NH₃ and two alkanes, which it binds too weakly or not at all. In rev-vdW-DF2, 7 differences between them of over 0.2 eV (0.61 on average) were 25% off, and 100% had the right sign. So rev-vdW-DF2 missed our pass mark (0.2 eV and 25%, with differences under 50% off and 85% right in sign). Trends between faces are barely tested. No measured case had a halogen, a precursor or a large ligand, or was on Mo or a compound.", "In all 26 whole reactions that were checked against tabulated enthalpies (of metal halides, carbonyls and RuO₄), all four methods put the way from the gaseous precursor to the film too far uphill, by a mean 1.6 to 1.9 eV a molecule (47% to 57% of the mean size). Their spread doesn't show this error, and how it's shared among the steps is unknown.", "That check is of clean faces. Among spectators only two values were checked, water's binding among O on Ru and CO's barrier to burning among O on Rh (with 0.44 of a layer, against the measured 0.5), and the mean absolute error was 0.18 eV (20% of the mean size) in rev-vdW-DF2, 0.33 (37%) in r²SCAN+rVV10, 0.18 (21%) in optB88-vdW and 0.27 (30%) in RPBE. These are too few for a pass.", "A lower arrangement may exist. A fragment that is no step's reactant has seldom had such a start.", "Of 161 random states and tops on covered faces, a search twice as long from another seed found one lower by over 0.1 eV for 29 (18%), by 1.12 eV at most, and only a higher one for 25. It found one for 1 of the 2 that had none.", "In 14 random cases with no spin in the narrower cells, VASP's r²SCAN+rVV10 gave the saddles' heights over their two ends within 0.008 eV of this program's on average (1.0% of their mean size), and 0.04 eV at worst."], "search": "The learned potential PET-MAD relaxed 56 starts, and then 32 changes to the lowest. The starts brought the free molecule down onto the layer or into a hole in it, or took its poses from the clean face, so a lower form may lie behind a barrier. Another learned potential relaxed the lowest again. DFT relaxed 4 of the proposed structures.", "reaction": "Al(N(CH3)2)3(g) → Al(N(CH3)2)3*", "its_energy_eV": {"covered": {"rev-vdW-DF2": -0.58, "r²SCAN+rVV10": -0.62, "optB88-vdW": -0.81, "RPBE": 0.35, "range": "1.16 eV, 197% of their mean size (0.23 eV without RPBE)", "signs": "differ, but only by RPBE's"}, "clean": {"rev-vdW-DF2": -2.03, "r²SCAN+rVV10": -2.13, "optB88-vdW": -2.14, "RPBE": -0.32}}, "rise_from_the_clean_face_eV": {"rev-vdW-DF2": 1.46, "r²SCAN+rVV10": 1.51, "optB88-vdW": 1.32, "RPBE": 0.67, "range": "0.84 eV, 68% of their mean size (0.19 eV without RPBE)", "signs": "agree"}, "in_rev-vdW-DF2": {"bonded": "it lies clear of the slab", "bonded_on_the_clean_face": "Al to 2 Al and 1 Sc; N to 1 Sc; N to 1 Al", "bonds_to_the_slab_Å": "none, and the nearest contact is 4.31 Å", "own_bonds_Å": {"Al1–N6": 1.79, "C2–N6": 1.45, "N6–C7": 1.45, "Al1–N15": 1.79, "C11–N15": 1.45, "N15–C16": 1.45, "Al1–N24": 1.79, "C20–N24": 1.45, "N24–C25": 1.45}, "bader_charge_e": 0.0, "bader_charges_e": {"Al1": 2.39, "C2": 0.36, "N6": -1.42, "C7": 0.36, "C11": 0.36, "N15": -1.42, "C16": 0.35, "C20": 0.36, "N24": -1.42, "C25": 0.36}, "work_function_eV": {"the_layer_alone": 3.23, "with_it": 3.23}, "wavenumbers_cm-1": "21 28 39 45 55 57 80 95 114 115 123 130 175 186 192 245 246 248 253 259 262 292 297 304 312 386 389 524 683 686 984 985 987 1056 1057 1057 1082 1084 1085 1129 1129 1130 1155 1163 1165 1257 1267 1268 1392 1397 1397 1417 1417 1420 1421 1423 1424 1432 1435 1438 1450 1452 1453 1469 1470 1471 2826 2832 2838 2840 2843 2859 2860 2864 2869 2878 2879 2880 2982 2993 2994 2995 3003 3009", "to_the_nearest_spectators_Å": ["H27–H(l) 2.23", "H17–H(l) 2.39", "H26–H(l) 2.41"], "structure_Å": "Al1 0.00 0.00 5.76; C2 1.61 2.37 5.48; H3 0.66 2.74 5.06; H4 1.91 3.06 6.30; H5 2.38 2.45 4.69; N6 1.47 1.01 5.96; C7 2.70 0.52 6.56; H8 3.53 0.49 5.83; H9 2.57 -0.50 6.96; H10 3.03 1.17 7.40; C11 -1.98 2.07 6.04; H12 -2.89 2.04 6.67; H13 -2.21 2.76 5.19; H14 -1.17 2.52 6.63; N15 -1.62 0.75 5.57; C16 -2.69 0.12 4.83; H17 -2.98 0.71 3.93; H18 -3.61 0.00 5.44; H19 -2.39 -0.88 4.47; C20 -0.92 -2.67 6.26; H21 -1.79 -2.09 6.60; H22 -1.26 -3.37 5.48; H23 -0.57 -3.28 7.12; N24 0.13 -1.79 5.78; C25 1.30 -2.52 5.34; H26 1.06 -3.21 4.51; H27 2.08 -1.83 5.00; H28 1.73 -3.14 6.16; H(l) 3.10 -1.90 3.01; H(l) -5.17 0.67 2.97; H(l) -0.75 -3.04 2.92"}, "notes": ["Al(N(CH3)2)3* is bound differently on the clean face (Al to 2 Al and 1 Sc; N to 1 Sc; N to 1 Al), so the two faces' values are of unlike states."], "run_times": ["a search for a fragment's layers with the learned potential PET-MAD (301 atoms): 11,003 s on 16 vCPUs (Intel Xeon).", "anneals by molecular dynamics, and relaxations with a learned potential, and not DFT (175 atoms): 106 s on one shared H100.", "relaxations with a learned potential, and not DFT, 2 runs (175 to 203 atoms): 2 to 5 s each on one shared H100.", "rev-vdW-DF2 relaxation of a slab in our DFT code, 8 runs (175 to 203 atoms): 156 to 413 s each on 16 vCPUs (AMD EPYC, Intel Xeon).", "rev-vdW-DF2 single point on a slab in our DFT code, with a search for lower electronic states, 8 runs (175 to 203 atoms): 44 to 796 s each on 16 vCPUs (AMD EPYC, Intel Xeon).", "a search for a fragment's poses with the learned potential PET-MAD (140 atoms): 1,860 s on 16 vCPUs (Intel Xeon).", "a search for a fragment's poses among spectators with the learned potential PET-MAD (203 atoms): 2,273 s on 16 vCPUs (AMD EPYC).", "r²SCAN+rVV10 single point on a slab in our DFT code, with a search for lower electronic states, 4 runs (175 to 203 atoms): 118 to 163 s each on 16 vCPUs (AMD EPYC).", "optB88-vdW single point on a slab in our DFT code, with a search for lower electronic states, 4 runs (175 to 203 atoms): 49 to 204 s each on 16 vCPUs (AMD EPYC, Intel Xeon).", "RPBE single point on a slab in our DFT code, with a search for lower electronic states, 4 runs (175 to 203 atoms): 36 to 56 s each on 16 vCPUs (AMD EPYC).", "rev-vdW-DF2 force constants of an adsorbate by finite differences in our DFT code, 5 runs (203 atoms): 767 to 1,766 s each on 16 vCPUs (AMD EPYC, Intel Xeon).", "rev-vdW-DF2 relaxation with a molecule's height held in our DFT code, with the learned potential PET-MAD choosing the steps, 2 runs (203 atoms): 457 to 720 s each on 16 vCPUs (AMD EPYC, Intel Xeon)."]}